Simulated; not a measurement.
{"formula": "MgIn2Br3Cl", "space_group": "Immm", "property": "effective masses", "method": {"name": "r²SCAN+rVV10 without spin–orbit coupling or phonons, as the bare bands' conductivity masses, averaged over each edge's carriers at 300 K", "program": "The DFT code and BoltzTraP2 26.3.1", "known_error": "In our tests against HSE06 with spin–orbit coupling, r²SCAN's mean masses were 8% off for the electrons of 12 semiconductors and 13% off for the holes of nine, which were mostly too light."}, "notes": ["A carrier's mass is the harmonic mean over directions.", "The distance to the next band is the least at one k-point, among the states within 0.1 eV of the edge.", "Spin–orbit coupling on its heavy atoms can change the masses markedly.", "Coordinates of k are in the reciprocal axes of the conventional cell.", "The remaining notes are on the crystal's structure and ground state.", "The gap of a halide in r²SCAN+rVV10 is typically 25 to 35% too narrow, by our tests."], "values": {"electron_mass_mₑ": 0.49, "electron_masses_by_direction_mₑ": {"along a": 0.28, "along b": 0.39, "along c": 38}, "electron_density_of_states_mass_mₑ": 1.3, "effective_density_of_conduction_states_at_300_K_per_cm3": 3.5e+19, "conduction_bottom_at": "near k = (0.49, 0, 0)", "distance_to_the_next_conduction_band_eV": 0.71, "hole_mass_mₑ": 0.78, "hole_masses_by_direction_mₑ": {"along a": 0.41, "along b": 0.74, "along c": 9.2}, "hole_density_of_states_mass_mₑ": 1.6, "effective_density_of_valence_states_at_300_K_per_cm3": 5.1e+19, "valence_top_at": "near k = (0.49, 0, 0)", "distance_to_the_next_valence_band_eV": 0.33}, "structure": {"cell": {"a": 4.857, "b": 5.208, "c": 16.537}, "sites": [["Mg", "2a", 0, 0, 0], ["In", "4i", 0, 0, 0.356], ["Br", "2d", 0.5, 0, 0.5], ["Br", "4i", 0, 0, 0.1632], ["Cl", "2b", 0, 0.5, 0.5]], "relaxed_in": "r²SCAN+rVV10", "starting_structure": "a calculated one from the Alexandria database"}, "ground_state": {"method": "r²SCAN+rVV10", "program": "dft", "energy_above_hull_meV_per_atom": 63, "magnetic_order": "none"}, "run_times": {"this_property": ["r²SCAN+rVV10 single point with band energies (7 atoms, 48 k-points, bands at 50 k-points): 14 s on 4 vCPUs (Intel Xeon).", "r²SCAN+rVV10 single point with band energies, 5 runs (7 atoms, 48 k-points): from 6 s (bands at 253 k-points) to 13 s (bands at 242 k-points) on 16 vCPUs (Intel Xeon), summing to 44 s.", "BoltzTraP2, band interpolation and Boltzmann transport (7 atoms, 3 bands, 768 irreducible k-points): 26 s on 4 vCPUs (AMD EPYC).", "Together these used 14 vCPU-minutes."]}}